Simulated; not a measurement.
{"formula": "Gd3BiO3", "space_group": "C2/m", "property": "band gap", "method": {"name": "HSE06, without phonons or spin–orbit coupling", "program": "dft", "known_error": "In our tests on 56 compounds of Tl, Pb or Bi, HSE06 without spin–orbit coupling missed the measured gap by 0.5 eV on average, and was usually too wide."}, "notes": ["Whether the gap is direct is judged in the zone of the magnetic cell, which is twice as large as the crystal's primitive cell and folds its bands.", "Spin–orbit coupling, which is left out, may narrow or close this gap.", "In our tests on 266 insulators with bismuth, it took 0.45 eV off the gap in the median, and up to 1.7.", "HSE06 with spin–orbit coupling isn't set up here for magnets.", "The remaining notes are on the crystal's structure and ground state.", "The ground state's band edges weren't searched for again with spin–orbit coupling, so its gap with that may be too wide. The ground state's two gaps alone don't show whether spin–orbit coupling has inverted the bands.", "r²SCAN can choose the wrong magnetic order, or give one to a crystal that really has none."], "values": {"band_gap_eV": 0.82, "gap_type": "indirect", "least_direct_gap_eV": 0.88, "band_gap_with_spin_orbit_eV": null}, "structure": {"cell": {"a": 13.318, "b": 3.953, "c": 11.896, "beta": 118.63}, "sites": [["Gd", "4i", 0.1212, 0, 0.4404], ["Gd", "4i", 0.1292, 0, 0.9025], ["Gd", "4i", 0.347, 0, 0.7952], ["Bi", "4i", 0.3799, 0, 0.3195], ["O", "4i", 0.0626, 0, 0.1958], ["O", "4i", 0.3104, 0, 0.5912], ["O", "4i", 0.339, 0, 0.9873]], "relaxed_in": "r²SCAN", "starting_structure": "a calculated one from the Materials Project"}, "ground_state": {"method": "r²SCAN", "program": "dft", "energy_above_hull_meV_per_atom": 8, "band_gap_eV": 0.58, "band_gap_with_spin_orbit_eV": 0.51, "magnetic_order": "antiferromagnetic"}, "run_times": {"this_property": ["HSE06 single point with band energies, 2 runs (28 atoms, 18 k-points, bands at 2 k-points, spin-polarised): 8.4 to 14 min each on 32 vCPUs (AMD EPYC).", "PBEsol+U single point, 2 runs (28 atoms, 6 k-points, spin-polarised): 16 to 35 s each on 4 vCPUs (AMD EPYC).", "PBEsol+U search for the lowest filling of the orbitals (28 atoms, 6 k-points, spin-polarised, light settings): 20 s on 4 vCPUs (AMD EPYC).", "Together these used 12 vCPU-hours."]}}